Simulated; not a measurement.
{"material": "amorphous SiO₂/largely crystalline HfO₂ with an oxide layer of 50% Ba and 50% Mg", "family": "dipole layers between amorphous silica and largely crystalline hafnia", "design": {"dopant": "Ba", "codopant": "Mg", "share": 50}, "added_cations_1e14_per_cm2": {"Ba": 3.63, "Mg": 3.63}, "method": "Learned potentials made this structure. NEP89 quenched the two films, and PET-MAD relaxed them, and then, with every mass set to 25 u, melted the middle of the stack at 5000 K, held it at 3200 K for 4.5 ps, cooled it to 1400 K in 9 ps and then to 100 K, and relaxed it. r²SCAN at 500 eV (PAW, Γ point, dipole correction) then relaxed it for up to 12 steps, towards 0.12 eV/Å. Atoms tagged 0 stayed where the potentials put them, and those tagged 2 moved as one body. The undoped stacks' and crystalline oxides' values were calculated beforehand in the DFT code, with the same PAW files. A threshold shift is the vacuum step of a blank, which is the same stack with a layer of HfO₂, less this stack's.", "check_against_measurements": "This method missed its check: for six elements, differences between mean shifts were 0.32 V off, where 0.25 was allowed and predicting no change gives 0.44. That supports a large change's direction, and not its size. The other quantities are unchecked. No measured shift was compared for Ba.", "limits": "There is no silicon channel, gate metal or fixed charge, and the layer was put at the interface by hand. The potentials have no explicit long-range electrostatics. PET-MAD's energies favour large dipoles more than r²SCAN's do, so it probably exaggerates differences between layers. The slab's free faces can set its gap. The melt's height is fixed by an assumed volume for each oxide, which the added thickness mostly repeats.", "note": "This is one small glass. Its step scatters from glass to glass by 0.6 to 1.2 V, depending on the layer, so only the mean of many is a prediction. A state's shares are as the DFT code divides it among the atoms, and another division would give other shares.", "zero_of_the_shifts": "The blank only adds HfO₂ to HfO₂, which should shift nothing, yet its vacuum step lies 0.26 ± 0.05 V from that of the stack with no layer, for an unknown cause. So the zero of these shifts is unsure by about that much, and those from the blank were mostly more negative than the measured ones.", "threshold_shift_of_all_cells_V": {"mean": -0.983, "standard_error": 0.074, "cells": 128, "mean_from_the_stack_with_no_layer": -0.718}, "r2SCAN": {"vacuum_step_hafnia_less_silica_eV": -0.581, "slab_gap_eV": 3.847, "highest_filled_state_shares": {"O": 0.95, "Si": 0.0, "Hf": 0.05, "Ba": 0.0, "Mg": 0.0}, "lowest_empty_state_shares": {"O": 0.38, "Si": 0.0, "Hf": 0.49, "Ba": 0.12, "Mg": 0.0}, "threshold_shift_V": -1.343, "largest_force_left_eV_per_angstrom": 0.072, "dopants": {"Ba": {"effective_coordination_number": 5.67, "oxygen_bond_angstrom": 2.761, "share_of_its_oxygens_on_Si": 0.57, "share_of_its_oxygens_on_Hf": 0.48}, "Mg": {"effective_coordination_number": 4.06, "oxygen_bond_angstrom": 2.0, "share_of_its_oxygens_on_Si": 0.65, "share_of_its_oxygens_on_Hf": 0.53}}, "Si_O_Si_bridges": 41, "oxygens_on_one_Si": 14, "O_O_bonds": 0}, "structure_from_the_learned_potentials": {"cell_angstrom": [10.5, 10.5, 29.0], "elements": "O O O O O Si O Si O O O O Si O Si O Si O Si O O O O Si O Si Si Si O Si O O O Si O Si Si O Si Si O O Si O O Si O Si O O O O O O O Si Si O O O O Si O O O O O O Si O O Si O O O O Hf O Hf Hf Hf Hf O O O O O O O Hf O O O O O O Hf O Hf Hf O O O O O O Hf O O O O Hf O Hf O O O Hf O Hf O O O O Hf O O O O O Hf Hf Hf O O Hf Hf O O Hf O Hf Hf Hf O O Ba Mg O Mg Ba Ba Mg Mg Ba O O O O O", "tags": "1110100010101001100111111110100100011111110100100011001110100000010000101121112222212122212111212212111121221121212122222211221222121111121121121111111111111111", "positions_angstrom": [[4.962, 0.376, 10.748], [2.596, 7.644, 9.99], [6.277, 4.877, 12.061], [7.817, 4.798, 8.169], [1.401, 4.843, 17.624], [1.522, 1.25, 6.418], [5.402, 3.393, 7.912], [4.64, 0.647, 6.549], [5.408, 10.358, 13.204], [2.52, 8.545, 5.598], [4.52, 4.769, 9.953], [1.077, 5.396, 6.899], [4.029, 0.853, 9.463], [9.558, 6.74, 8.13], [8.636, 4.002, 7.013], [9.463, 0.836, 9.243], [2.897, 7.625, 11.58], [3.071, 0.876, 6.304], [10.462, 2.067, 8.772], [1.412, 7.639, 12.266], [10.486, 9.034, 13.986], [7.716, 6.766, 10.085], [3.574, 9.011, 12.015], [7.583, 4.662, 13.136], [4.966, 8.065, 14.434], [0.146, 8.639, 12.416], [4.156, 0.012, 12.165], [1.106, 8.886, 6.315], [8.737, 3.922, 12.077], [4.436, 5.568, 5.917], [0.708, 10.421, 5.855], [0.254, 2.792, 10.175], [4.964, 9.688, 5.916], [10.241, 6.297, 6.711], [1.336, 2.779, 5.812], [6.012, 8.844, 13.541], [4.637, 4.978, 11.621], [7.411, 9.098, 14.375], [0.438, 4.019, 16.58], [9.208, 0.075, 10.675], [3.874, 6.391, 11.935], [9.719, 5.112, 10.071], [2.011, 4.146, 6.445], [6.584, 8.144, 12.13], [1.316, 8.785, 7.942], [4.153, 4.334, 8.397], [0.918, 3.949, 12.174], [5.995, 3.208, 6.388], [0.04, 7.7, 5.933], [4.352, 5.691, 7.538], [0.299, 7.206, 18.315], [8.54, 1.086, 11.704], [7.597, 3.036, 6.282], [9.241, 5.176, 6.043], [2.854, 10.247, 9.438], [10.184, 4.025, 11.192], [7.881, 7.984, 11.171], [9.753, 3.099, 7.754], [9.23, 7.786, 12.15], [5.626, 4.54, 5.523], [3.855, 8.33, 7.837], [4.02, 8.399, 6.207], [4.667, 7.1, 5.471], [5.421, 1.825, 5.784], [1.115, 1.322, 7.963], [3.064, 1.097, 12.578], [2.792, 3.655, 7.798], [5.012, 0.698, 8.134], [2.661, 8.774, 8.859], [3.067, 4.83, 5.403], [4.002, 3.74, 12.368], [8.626, 5.834, 9.099], [4.047, 5.354, 18.117], [5.884, 3.055, 19.654], [2.283, 1.97, 23.596], [4.254, 2.359, 17.828], [6.08, 1.6, 18.162], [7.673, 2.765, 17.64], [7.533, 8.367, 23.169], [2.281, 5.781, 22.074], [0.532, 8.368, 23.171], [0.533, 3.117, 23.171], [7.533, 6.894, 21.781], [9.467, 0.133, 20.001], [0.532, 9.619, 21.586], [9.238, 8.045, 16.199], [0.533, 1.646, 21.781], [5.784, 7.222, 23.595], [0.533, 4.369, 21.588], [0.626, 9.248, 16.05], [9.28, 9.661, 23.542], [7.235, 5.449, 17.71], [2.233, 2.782, 19.729], [2.151, 8.281, 19.521], [9.281, 1.97, 23.595], [7.103, 8.105, 17.59], [4.033, 8.367, 23.172], [7.531, 1.645, 21.781], [7.634, 4.141, 19.451], [5.782, 5.781, 22.073], [5.88, 0.32, 16.505], [9.299, 2.817, 19.704], [7.741, 0.144, 18.185], [2.165, 5.461, 19.944], [2.282, 7.221, 23.597], [8.835, 8.051, 19.488], [5.781, 0.532, 22.07], [9.282, 7.22, 23.596], [4.044, 7.801, 17.469], [0.466, 10.105, 18.008], [4.03, 4.367, 21.59], [0.219, 8.856, 19.592], [7.532, 9.618, 21.585], [2.313, 6.72, 18.14], [4.03, 9.617, 21.588], [2.359, 10.154, 15.717], [2.28, 9.662, 23.545], [2.282, 0.532, 22.072], [0.533, 6.895, 21.782], [9.282, 0.532, 22.07], [5.782, 1.971, 23.596], [5.782, 4.413, 23.547], [5.595, 8.186, 19.698], [9.268, 5.414, 19.68], [7.532, 3.117, 23.171], [4.032, 1.645, 21.782], [1.759, 7.626, 16.258], [4.032, 6.894, 21.785], [7.53, 4.368, 21.588], [2.279, 4.412, 23.548], [7.204, 9.258, 19.598], [9.282, 5.782, 22.072], [7.568, 9.708, 16.313], [0.198, 2.747, 17.634], [5.97, 5.564, 19.975], [3.963, 3.813, 19.412], [5.595, 6.734, 18.347], [9.282, 4.41, 23.544], [9.269, 0.358, 16.14], [9.475, 1.25, 18.282], [5.783, 9.663, 23.544], [0.659, 3.961, 19.491], [8.933, 6.766, 17.804], [4.032, 3.117, 23.172], [0.999, 3.377, 15.246], [5.869, 0.405, 19.851], [6.623, 2.453, 10.693], [2.531, 2.783, 11.548], [9.568, 4.947, 16.544], [3.517, 8.422, 15.637], [3.386, 2.027, 15.151], [3.615, 10.048, 18.716], [8.817, 7.656, 14.26], [7.775, 4.196, 16.159], [9.679, 1.907, 13.903], [8.204, 9.329, 10.328], [0.072, 9.896, 11.373], [7.411, 3.531, 14.307], [3.531, 2.3, 9.836], [8.02, 5.988, 13.87]]}, "structure_after_r2SCAN": {"cell_angstrom": [10.5, 10.5, 29.0], "elements": "O O O O O Si O Si O O O O Si O Si O Si O Si O O O O Si O Si Si Si O Si O O O Si O Si Si O Si Si O O Si O O Si O Si O O O O O O O Si Si O O O O Si O O O O O O Si O O Si O O O O Hf O Hf Hf Hf Hf O O O O O O O Hf O O O O O O Hf O Hf Hf O O O O O O Hf O O O O Hf O Hf O O O Hf O Hf O O O O Hf O O O O O Hf Hf Hf O O Hf Hf O O Hf O Hf Hf Hf O O Ba Mg O Mg Ba Ba Mg Mg Ba O O O O O", "tags": "1110100010101001100111111110100100011111110100100011001110100000010000101121112222212122212111212212111121221121212122222211221222121111121121121111111111111111", "positions_angstrom": [[4.95, 0.316, 10.72], [2.633, 7.601, 9.939], [6.315, 4.838, 11.954], [7.817, 4.798, 8.169], [1.521, 4.658, 17.286], [1.522, 1.25, 6.418], [5.402, 3.393, 7.912], [4.64, 0.647, 6.549], [5.358, 10.284, 13.166], [2.52, 8.545, 5.598], [4.504, 4.754, 9.944], [1.077, 5.396, 6.899], [4.023, 0.837, 9.457], [9.558, 6.74, 8.13], [8.636, 4.002, 7.013], [9.418, 0.848, 9.136], [2.875, 7.552, 11.534], [3.071, 0.876, 6.304], [10.462, 2.067, 8.772], [1.348, 7.54, 12.114], [10.502, 9.043, 13.758], [7.64, 6.714, 10.016], [3.5, 8.955, 11.998], [7.613, 4.564, 13.012], [5.067, 7.888, 14.245], [0.124, 8.593, 12.214], [4.116, -0.052, 12.118], [1.106, 8.886, 6.315], [8.788, 3.854, 11.978], [4.436, 5.568, 5.917], [0.708, 10.421, 5.855], [0.226, 2.749, 10.189], [4.964, 9.688, 5.916], [10.241, 6.297, 6.711], [1.336, 2.779, 5.812], [6.037, 8.782, 13.389], [4.66, 4.939, 11.604], [7.482, 9.016, 14.129], [0.534, 3.846, 16.267], [9.163, 0.007, 10.511], [3.855, 6.332, 11.917], [9.748, 5.132, 10.036], [2.011, 4.146, 6.445], [6.52, 8.16, 11.923], [1.316, 8.785, 7.942], [4.153, 4.334, 8.397], [1.026, 4.079, 12.041], [5.995, 3.208, 6.388], [0.04, 7.7, 5.933], [4.352, 5.691, 7.538], [0.406, 7.006, 18.007], [8.466, 0.953, 11.579], [7.597, 3.036, 6.282], [9.241, 5.176, 6.043], [2.833, 10.249, 9.429], [10.237, 4.052, 11.144], [7.834, 7.979, 11.017], [9.753, 3.099, 7.754], [9.188, 7.76, 11.98], [5.626, 4.54, 5.523], [3.855, 8.33, 7.837], [4.02, 8.399, 6.207], [4.667, 7.1, 5.471], [5.421, 1.825, 5.784], [1.115, 1.322, 7.963], [3.028, 1.053, 12.48], [2.792, 3.655, 7.798], [5.012, 0.698, 8.134], [2.661, 8.774, 8.859], [3.067, 4.83, 5.403], [4.071, 3.686, 12.364], [8.626, 5.834, 9.099], [4.154, 5.156, 17.78], [6.007, 2.85, 19.367], [2.391, 1.764, 23.275], [4.368, 2.189, 17.549], [6.19, 1.419, 17.89], [7.784, 2.584, 17.348], [7.641, 8.162, 22.848], [2.389, 5.576, 21.753], [0.64, 8.163, 22.851], [0.641, 2.912, 22.85], [7.641, 6.689, 21.46], [9.589, -0.066, 19.692], [0.64, 9.414, 21.266], [9.338, 7.917, 15.944], [0.641, 1.44, 21.46], [5.892, 7.017, 23.274], [0.641, 4.163, 21.268], [0.736, 9.116, 15.787], [9.388, 9.456, 23.221], [7.339, 5.273, 17.426], [2.35, 2.597, 19.408], [2.254, 8.077, 19.21], [9.39, 1.764, 23.274], [7.189, 7.923, 17.296], [4.141, 8.162, 22.851], [7.64, 1.439, 21.46], [7.749, 3.941, 19.15], [5.89, 5.575, 21.752], [5.959, 0.11, 16.26], [9.417, 2.628, 19.402], [7.855, -0.019, 17.921], [2.289, 5.258, 19.614], [2.39, 7.015, 23.276], [8.939, 7.867, 19.179], [5.889, 0.326, 21.75], [9.39, 7.015, 23.276], [4.135, 7.619, 17.176], [0.601, 9.93, 17.727], [4.138, 4.162, 21.269], [0.329, 8.651, 19.292], [7.64, 9.413, 21.264], [2.419, 6.535, 17.82], [4.138, 9.412, 21.267], [2.464, 10.015, 15.455], [2.388, 9.457, 23.224], [2.39, 0.327, 21.751], [0.641, 6.69, 21.461], [9.39, 0.327, 21.749], [5.89, 1.766, 23.275], [5.89, 4.207, 23.226], [5.695, 7.976, 19.402], [9.371, 5.229, 19.367], [7.64, 2.911, 22.851], [4.14, 1.44, 21.461], [1.839, 7.476, 15.945], [4.14, 6.688, 21.464], [7.638, 4.162, 21.267], [2.387, 4.206, 23.227], [7.291, 9.054, 19.299], [9.391, 5.576, 21.751], [7.671, 9.546, 16.083], [0.307, 2.572, 17.317], [6.036, 5.345, 19.651], [4.083, 3.646, 19.116], [5.688, 6.544, 18.038], [9.39, 4.205, 23.224], [9.373, 0.22, 15.894], [9.601, 1.062, 17.989], [5.891, 9.457, 23.223], [0.78, 3.769, 19.175], [9.04, 6.582, 17.521], [4.14, 2.911, 22.852], [1.069, 3.196, 14.925], [5.957, 0.189, 19.544], [6.624, 2.425, 10.586], [2.565, 2.8, 11.531], [9.668, 4.772, 16.246], [3.595, 8.283, 15.38], [3.486, 1.952, 15.006], [3.711, 9.861, 18.423], [8.866, 7.545, 14.058], [7.857, 4.042, 15.915], [9.729, 1.69, 13.723], [8.187, 9.264, 10.105], [0.055, 9.83, 11.149], [7.402, 3.38, 14.107], [3.554, 2.295, 9.819], [8.062, 5.867, 13.771]]}, "run_times": ["melt and quench of 2 cells with the learned potential PET-MAD, 64 runs (160 atoms): 2,010 to 4,848 s each on 4 vCPUs (AMD EPYC, Intel Xeon).", "r²SCAN relaxation, 128 runs (160 atoms): 110 to 1,041 s each on 16 vCPUs (AMD EPYC, Intel Xeon).", "HSE06 single point, 4 runs (160 atoms): 398 to 559 s each on 16 vCPUs (AMD EPYC)."]}